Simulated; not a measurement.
{"series": "A molecule breaks one of a surface atom's bonds (the etchant: HX; the proton's relay: none; the surface: Si₀.₅Ge₀.₅(100)-(2×1), with one X on each dimer atom; the site: atom 54, (*Ge)(*Si)(*SiX)GeX; the bond: to *Si (a back bond); the atom's end groups: X; the atom's bonds to the solid: 3)", "what_changes": "the halogen X", "about": "These values are gathered from the members' own records, and the series may have further members that aren't given here. A pair of members is compared in the methods that have both. The methods disagree on it if two put it in opposite orders, each by more than any stated margin, and it's otherwise too close to tell if one is within that margin. Signs are counted likewise. A percentage is null where the mean size is within the margin. Agreement between methods doesn't show that they're right.", "quantities": [{"quantity": "the barrier from the lowest earlier minimum on the surface to the saddle, in eV", "methods_and_checks": [{"for": ["F"], "about": "Plane-wave PAW DFT on slabs in VASP 6.6.1, with no zero-point terms. A learned potential proposed the structures, r²SCAN+rVV10 converged them, and any other method is a single point on those. Where 17 saddles from the same search were set against experiments, mostly for small molecules on silicon and metals, r²SCAN+rVV10's energy from the gas was off by 0.38 eV on average (70% of their mean size), and too low in 16. Against seven measured activation energies of eliminations from silanes, halodisilanes and germanes in the gas, r²SCAN+rVV10 with zero-point terms was off by 0.18 eV on average (8%), and missed our mark on the changes between like reactions (0.28 eV off, or about 100% of their mean size). On those molecules ωB97M-V (7%) and CCSD(T) (5%) met our marks. The highest step of one atom's removal didn't predict the measured activation energies of eight whole etches of Si and SiO₂, and missed our mark. Three of those, all by halogens or their atoms, had a stage for which no path to a stable product was found, and the other five were off by 0.8 eV on average (about 80%). These checks, and any counts of repeated searches, are from calculations in our DFT code, another code. The quickest 26 of 28 steps that were searched afresh in both codes had the same sort of outcome, though in one a search found only a part of the path. Their r²SCAN+rVV10 barriers and other energies differed by a mean 0.018 eV (under 2%), and by at most 0.05 eV but for two reaction energies (0.13 and 0.28 eV), whose searches probably found different products. The other 2 weren't compared. RPBE has no dispersion term, so can put a state that dispersion binds, as it does a large adsorbed molecule, far too high. The methods' agreement is therefore also counted without it. A value “on a cluster” is a hybrid's on the slab, corrected to the named method on a cluster that is cut from it, and so isn't independent of that hybrid's."}, {"for": ["Cl"], "about": "Plane-wave PAW DFT on slabs in VASP 6.6.1, with no zero-point terms. A learned potential proposed the structures, r²SCAN+rVV10 converged them, and any other method is a single point on those. Where 17 saddles from the same search were set against experiments, mostly for small molecules on silicon and metals, r²SCAN+rVV10's energy from the gas was off by 0.38 eV on average (70% of their mean size), and too low in 16. Against seven measured activation energies of eliminations from silanes, halodisilanes and germanes in the gas, r²SCAN+rVV10 with zero-point terms was off by 0.18 eV on average (8%), and missed our mark on the changes between like reactions (0.28 eV off, or about 100% of their mean size). On those molecules ωB97M-V (7%) and CCSD(T) (5%) met our marks. The highest step of one atom's removal didn't predict the measured activation energies of eight whole etches of Si and SiO₂, and missed our mark. Three of those, all by halogens or their atoms, had a stage for which no path to a stable product was found, and the other five were off by 0.8 eV on average (about 80%). These checks, and any counts of repeated searches, are from calculations in our DFT code, another code. The quickest 26 of 28 steps that were searched afresh in both codes had the same sort of outcome, though in one a search found only a part of the path. Their r²SCAN+rVV10 barriers and other energies differed by a mean 0.018 eV (under 2%), and by at most 0.05 eV but for two reaction energies (0.13 and 0.28 eV), whose searches probably found different products. The other 2 weren't compared. RPBE has no dispersion term, so can put a state that dispersion binds, as it does a large adsorbed molecule, far too high. The methods' agreement is therefore also counted without it."}], "members": [{"member": "F", "note": "Its own record lists a doubt.", "r²SCAN+rVV10": 1.83, "HSE06-D3(BJ)": 1.97, "rev-vdW-DF2": 1.74, "RPBE": 1.76, "ωB97M-V on a cluster": 2.06}, {"member": "Cl", "note": "Its own record lists a doubt. ", "r²SCAN+rVV10": 1.57, "HSE06-D3(BJ)": 1.65, "rev-vdW-DF2": 1.39, "RPBE": 2.07}], "agreement": {"margin": 0.03, "all methods but RPBE and ωB97M-V on a cluster": {"on_each_member's_sign": {"agree": 2, "disagree": 0}, "on_each_pair's_order": {"agree": 1, "disagree": 0}}, "all methods": {"on_each_member's_sign": {"agree": 2, "disagree": 0}, "on_each_pair's_order": {"agree": 0, "disagree": 1}}, "HSE06-D3(BJ) against r²SCAN+rVV10": {"on_each_member's_sign": {"agree": 2, "disagree": 0}, "on_each_pair's_order": {"agree": 1, "disagree": 0}, "mean_difference": 0.11, "mean_absolute_difference_as_percent_of_the_mean_size": 6.5, "mean_absolute_difference_in_changes_between_members_as_percent_of_their_mean_size": 23.1}, "rev-vdW-DF2 against r²SCAN+rVV10": {"on_each_member's_sign": {"agree": 2, "disagree": 0}, "on_each_pair's_order": {"agree": 1, "disagree": 0}, "mean_difference": -0.135, "mean_absolute_difference_as_percent_of_the_mean_size": 7.9, "mean_absolute_difference_in_changes_between_members_as_percent_of_their_mean_size": 34.6}, "RPBE against r²SCAN+rVV10": {"on_each_member's_sign": {"agree": 2, "disagree": 0}, "on_each_pair's_order": {"agree": 0, "disagree": 1}, "mean_difference": 0.215, "mean_absolute_difference_as_percent_of_the_mean_size": 16.8, "mean_absolute_difference_in_changes_between_members_as_percent_of_their_mean_size": 219.2}}}, {"quantity": "the largest rise on the whole way from the reactants to the products, any desorption included, in eV", "methods_and_checks": [{"for": ["F"], "about": "Plane-wave PAW DFT on slabs in VASP 6.6.1, with no zero-point terms. A learned potential proposed the structures, r²SCAN+rVV10 converged them, and any other method is a single point on those. Where 17 saddles from the same search were set against experiments, mostly for small molecules on silicon and metals, r²SCAN+rVV10's energy from the gas was off by 0.38 eV on average (70% of their mean size), and too low in 16. Against seven measured activation energies of eliminations from silanes, halodisilanes and germanes in the gas, r²SCAN+rVV10 with zero-point terms was off by 0.18 eV on average (8%), and missed our mark on the changes between like reactions (0.28 eV off, or about 100% of their mean size). On those molecules ωB97M-V (7%) and CCSD(T) (5%) met our marks. The highest step of one atom's removal didn't predict the measured activation energies of eight whole etches of Si and SiO₂, and missed our mark. Three of those, all by halogens or their atoms, had a stage for which no path to a stable product was found, and the other five were off by 0.8 eV on average (about 80%). These checks, and any counts of repeated searches, are from calculations in our DFT code, another code. The quickest 26 of 28 steps that were searched afresh in both codes had the same sort of outcome, though in one a search found only a part of the path. Their r²SCAN+rVV10 barriers and other energies differed by a mean 0.018 eV (under 2%), and by at most 0.05 eV but for two reaction energies (0.13 and 0.28 eV), whose searches probably found different products. The other 2 weren't compared. RPBE has no dispersion term, so can put a state that dispersion binds, as it does a large adsorbed molecule, far too high. The methods' agreement is therefore also counted without it. A value “on a cluster” is a hybrid's on the slab, corrected to the named method on a cluster that is cut from it, and so isn't independent of that hybrid's."}, {"for": ["Cl"], "about": "Plane-wave PAW DFT on slabs in VASP 6.6.1, with no zero-point terms. A learned potential proposed the structures, r²SCAN+rVV10 converged them, and any other method is a single point on those. Where 17 saddles from the same search were set against experiments, mostly for small molecules on silicon and metals, r²SCAN+rVV10's energy from the gas was off by 0.38 eV on average (70% of their mean size), and too low in 16. Against seven measured activation energies of eliminations from silanes, halodisilanes and germanes in the gas, r²SCAN+rVV10 with zero-point terms was off by 0.18 eV on average (8%), and missed our mark on the changes between like reactions (0.28 eV off, or about 100% of their mean size). On those molecules ωB97M-V (7%) and CCSD(T) (5%) met our marks. The highest step of one atom's removal didn't predict the measured activation energies of eight whole etches of Si and SiO₂, and missed our mark. Three of those, all by halogens or their atoms, had a stage for which no path to a stable product was found, and the other five were off by 0.8 eV on average (about 80%). These checks, and any counts of repeated searches, are from calculations in our DFT code, another code. The quickest 26 of 28 steps that were searched afresh in both codes had the same sort of outcome, though in one a search found only a part of the path. Their r²SCAN+rVV10 barriers and other energies differed by a mean 0.018 eV (under 2%), and by at most 0.05 eV but for two reaction energies (0.13 and 0.28 eV), whose searches probably found different products. The other 2 weren't compared. RPBE has no dispersion term, so can put a state that dispersion binds, as it does a large adsorbed molecule, far too high. The methods' agreement is therefore also counted without it."}], "members": [{"member": "F", "note": "Its own record lists a doubt.", "r²SCAN+rVV10": 1.83, "HSE06-D3(BJ)": 1.97, "rev-vdW-DF2": 1.74, "RPBE": 1.76, "ωB97M-V on a cluster": 2.06}, {"member": "Cl", "note": "Its own record lists a doubt. ", "r²SCAN+rVV10": 1.57, "HSE06-D3(BJ)": 1.65, "rev-vdW-DF2": 1.39, "RPBE": 2.15}], "agreement": {"margin": 0.03, "all methods but RPBE and ωB97M-V on a cluster": {"on_each_member's_sign": {"agree": 2, "disagree": 0}, "on_each_pair's_order": {"agree": 1, "disagree": 0}}, "all methods": {"on_each_member's_sign": {"agree": 2, "disagree": 0}, "on_each_pair's_order": {"agree": 0, "disagree": 1}}, "HSE06-D3(BJ) against r²SCAN+rVV10": {"on_each_member's_sign": {"agree": 2, "disagree": 0}, "on_each_pair's_order": {"agree": 1, "disagree": 0}, "mean_difference": 0.11, "mean_absolute_difference_as_percent_of_the_mean_size": 6.5, "mean_absolute_difference_in_changes_between_members_as_percent_of_their_mean_size": 23.1}, "rev-vdW-DF2 against r²SCAN+rVV10": {"on_each_member's_sign": {"agree": 2, "disagree": 0}, "on_each_pair's_order": {"agree": 1, "disagree": 0}, "mean_difference": -0.135, "mean_absolute_difference_as_percent_of_the_mean_size": 7.9, "mean_absolute_difference_in_changes_between_members_as_percent_of_their_mean_size": 34.6}, "RPBE against r²SCAN+rVV10": {"on_each_member's_sign": {"agree": 2, "disagree": 0}, "on_each_pair's_order": {"agree": 0, "disagree": 1}, "mean_difference": 0.255, "mean_absolute_difference_as_percent_of_the_mean_size": 19.1, "mean_absolute_difference_in_changes_between_members_as_percent_of_their_mean_size": 250.0}}}, {"quantity": "the saddle's energy from the gas, in eV", "methods_and_checks": [{"for": ["F"], "about": "Plane-wave PAW DFT on slabs in VASP 6.6.1, with no zero-point terms. A learned potential proposed the structures, r²SCAN+rVV10 converged them, and any other method is a single point on those. Where 17 saddles from the same search were set against experiments, mostly for small molecules on silicon and metals, r²SCAN+rVV10's energy from the gas was off by 0.38 eV on average (70% of their mean size), and too low in 16. Against seven measured activation energies of eliminations from silanes, halodisilanes and germanes in the gas, r²SCAN+rVV10 with zero-point terms was off by 0.18 eV on average (8%), and missed our mark on the changes between like reactions (0.28 eV off, or about 100% of their mean size). On those molecules ωB97M-V (7%) and CCSD(T) (5%) met our marks. The highest step of one atom's removal didn't predict the measured activation energies of eight whole etches of Si and SiO₂, and missed our mark. Three of those, all by halogens or their atoms, had a stage for which no path to a stable product was found, and the other five were off by 0.8 eV on average (about 80%). These checks, and any counts of repeated searches, are from calculations in our DFT code, another code. The quickest 26 of 28 steps that were searched afresh in both codes had the same sort of outcome, though in one a search found only a part of the path. Their r²SCAN+rVV10 barriers and other energies differed by a mean 0.018 eV (under 2%), and by at most 0.05 eV but for two reaction energies (0.13 and 0.28 eV), whose searches probably found different products. The other 2 weren't compared. RPBE has no dispersion term, so can put a state that dispersion binds, as it does a large adsorbed molecule, far too high. The methods' agreement is therefore also counted without it. A value “on a cluster” is a hybrid's on the slab, corrected to the named method on a cluster that is cut from it, and so isn't independent of that hybrid's."}, {"for": ["Cl"], "about": "Plane-wave PAW DFT on slabs in VASP 6.6.1, with no zero-point terms. A learned potential proposed the structures, r²SCAN+rVV10 converged them, and any other method is a single point on those. Where 17 saddles from the same search were set against experiments, mostly for small molecules on silicon and metals, r²SCAN+rVV10's energy from the gas was off by 0.38 eV on average (70% of their mean size), and too low in 16. Against seven measured activation energies of eliminations from silanes, halodisilanes and germanes in the gas, r²SCAN+rVV10 with zero-point terms was off by 0.18 eV on average (8%), and missed our mark on the changes between like reactions (0.28 eV off, or about 100% of their mean size). On those molecules ωB97M-V (7%) and CCSD(T) (5%) met our marks. The highest step of one atom's removal didn't predict the measured activation energies of eight whole etches of Si and SiO₂, and missed our mark. Three of those, all by halogens or their atoms, had a stage for which no path to a stable product was found, and the other five were off by 0.8 eV on average (about 80%). These checks, and any counts of repeated searches, are from calculations in our DFT code, another code. The quickest 26 of 28 steps that were searched afresh in both codes had the same sort of outcome, though in one a search found only a part of the path. Their r²SCAN+rVV10 barriers and other energies differed by a mean 0.018 eV (under 2%), and by at most 0.05 eV but for two reaction energies (0.13 and 0.28 eV), whose searches probably found different products. The other 2 weren't compared. RPBE has no dispersion term, so can put a state that dispersion binds, as it does a large adsorbed molecule, far too high. The methods' agreement is therefore also counted without it."}], "members": [{"member": "F", "note": "Its own record lists a doubt.", "r²SCAN+rVV10": 1.23, "HSE06-D3(BJ)": 1.5, "rev-vdW-DF2": 1.23, "RPBE": 1.63, "ωB97M-V on a cluster": 1.55}, {"member": "Cl", "note": "Its own record lists a doubt. ", "r²SCAN+rVV10": 1.4, "HSE06-D3(BJ)": 1.49, "rev-vdW-DF2": 1.24, "RPBE": 2.15}], "agreement": {"margin": 0.03, "all methods but RPBE and ωB97M-V on a cluster": {"on_each_member's_sign": {"agree": 2, "disagree": 0}, "on_each_pair's_order": {"agree": 0, "disagree": 0, "too_close_to_tell": 1}}, "all methods": {"on_each_member's_sign": {"agree": 2, "disagree": 0}, "on_each_pair's_order": {"agree": 0, "disagree": 0, "too_close_to_tell": 1}}, "HSE06-D3(BJ) against r²SCAN+rVV10": {"on_each_member's_sign": {"agree": 2, "disagree": 0}, "on_each_pair's_order": {"agree": 0, "disagree": 0, "too_close_to_tell": 1}, "mean_difference": 0.18, "mean_absolute_difference_as_percent_of_the_mean_size": 13.7, "mean_absolute_difference_in_changes_between_members_as_percent_of_their_mean_size": 105.9}, "rev-vdW-DF2 against r²SCAN+rVV10": {"on_each_member's_sign": {"agree": 2, "disagree": 0}, "on_each_pair's_order": {"agree": 0, "disagree": 0, "too_close_to_tell": 1}, "mean_difference": -0.08, "mean_absolute_difference_as_percent_of_the_mean_size": 6.1, "mean_absolute_difference_in_changes_between_members_as_percent_of_their_mean_size": 94.1}, "RPBE against r²SCAN+rVV10": {"on_each_member's_sign": {"agree": 2, "disagree": 0}, "on_each_pair's_order": {"agree": 1, "disagree": 0}, "mean_difference": 0.575, "mean_absolute_difference_as_percent_of_the_mean_size": 43.7, "mean_absolute_difference_in_changes_between_members_as_percent_of_their_mean_size": 205.9}}}, {"quantity": "the adsorption energy, in eV", "methods_and_checks": [{"for": ["F"], "about": "Plane-wave PAW DFT on slabs in VASP 6.6.1, with no zero-point terms. A learned potential proposed the structures, r²SCAN+rVV10 converged them, and any other method is a single point on those. Where 17 saddles from the same search were set against experiments, mostly for small molecules on silicon and metals, r²SCAN+rVV10's energy from the gas was off by 0.38 eV on average (70% of their mean size), and too low in 16. Against seven measured activation energies of eliminations from silanes, halodisilanes and germanes in the gas, r²SCAN+rVV10 with zero-point terms was off by 0.18 eV on average (8%), and missed our mark on the changes between like reactions (0.28 eV off, or about 100% of their mean size). On those molecules ωB97M-V (7%) and CCSD(T) (5%) met our marks. The highest step of one atom's removal didn't predict the measured activation energies of eight whole etches of Si and SiO₂, and missed our mark. Three of those, all by halogens or their atoms, had a stage for which no path to a stable product was found, and the other five were off by 0.8 eV on average (about 80%). These checks, and any counts of repeated searches, are from calculations in our DFT code, another code. The quickest 26 of 28 steps that were searched afresh in both codes had the same sort of outcome, though in one a search found only a part of the path. Their r²SCAN+rVV10 barriers and other energies differed by a mean 0.018 eV (under 2%), and by at most 0.05 eV but for two reaction energies (0.13 and 0.28 eV), whose searches probably found different products. The other 2 weren't compared. RPBE has no dispersion term, so can put a state that dispersion binds, as it does a large adsorbed molecule, far too high. The methods' agreement is therefore also counted without it. A value “on a cluster” is a hybrid's on the slab, corrected to the named method on a cluster that is cut from it, and so isn't independent of that hybrid's."}, {"for": ["Cl"], "about": "Plane-wave PAW DFT on slabs in VASP 6.6.1, with no zero-point terms. A learned potential proposed the structures, r²SCAN+rVV10 converged them, and any other method is a single point on those. Where 17 saddles from the same search were set against experiments, mostly for small molecules on silicon and metals, r²SCAN+rVV10's energy from the gas was off by 0.38 eV on average (70% of their mean size), and too low in 16. Against seven measured activation energies of eliminations from silanes, halodisilanes and germanes in the gas, r²SCAN+rVV10 with zero-point terms was off by 0.18 eV on average (8%), and missed our mark on the changes between like reactions (0.28 eV off, or about 100% of their mean size). On those molecules ωB97M-V (7%) and CCSD(T) (5%) met our marks. The highest step of one atom's removal didn't predict the measured activation energies of eight whole etches of Si and SiO₂, and missed our mark. Three of those, all by halogens or their atoms, had a stage for which no path to a stable product was found, and the other five were off by 0.8 eV on average (about 80%). These checks, and any counts of repeated searches, are from calculations in our DFT code, another code. The quickest 26 of 28 steps that were searched afresh in both codes had the same sort of outcome, though in one a search found only a part of the path. Their r²SCAN+rVV10 barriers and other energies differed by a mean 0.018 eV (under 2%), and by at most 0.05 eV but for two reaction energies (0.13 and 0.28 eV), whose searches probably found different products. The other 2 weren't compared. RPBE has no dispersion term, so can put a state that dispersion binds, as it does a large adsorbed molecule, far too high. The methods' agreement is therefore also counted without it."}], "members": [{"member": "F", "note": "Its own record lists a doubt.", "r²SCAN+rVV10": -0.6, "HSE06-D3(BJ)": -0.47, "rev-vdW-DF2": -0.52, "RPBE": -0.13, "ωB97M-V on a cluster": -0.51}, {"member": "Cl", "note": "Its own record lists a doubt.", "r²SCAN+rVV10": -0.17, "HSE06-D3(BJ)": -0.17, "rev-vdW-DF2": -0.15, "RPBE": 0.07}], "agreement": {"margin": 0.03, "all methods but RPBE and ωB97M-V on a cluster": {"on_each_member's_sign": {"agree": 2, "disagree": 0}, "on_each_pair's_order": {"agree": 1, "disagree": 0}}, "all methods": {"on_each_member's_sign": {"agree": 1, "disagree": 1}, "on_each_pair's_order": {"agree": 1, "disagree": 0}}, "HSE06-D3(BJ) against r²SCAN+rVV10": {"on_each_member's_sign": {"agree": 2, "disagree": 0}, "on_each_pair's_order": {"agree": 1, "disagree": 0}, "mean_difference": 0.065, "mean_absolute_difference_as_percent_of_the_mean_size": 16.9, "mean_absolute_difference_in_changes_between_members_as_percent_of_their_mean_size": 30.2}, "rev-vdW-DF2 against r²SCAN+rVV10": {"on_each_member's_sign": {"agree": 2, "disagree": 0}, "on_each_pair's_order": {"agree": 1, "disagree": 0}, "mean_difference": 0.05, "mean_absolute_difference_as_percent_of_the_mean_size": 13.0, "mean_absolute_difference_in_changes_between_members_as_percent_of_their_mean_size": 14.0}, "RPBE against r²SCAN+rVV10": {"on_each_member's_sign": {"agree": 1, "disagree": 1}, "on_each_pair's_order": {"agree": 1, "disagree": 0}, "mean_difference": 0.355, "mean_absolute_difference_as_percent_of_the_mean_size": 92.2, "mean_absolute_difference_in_changes_between_members_as_percent_of_their_mean_size": 53.5}}}, {"quantity": "the reaction energy, in eV", "methods_and_checks": [{"for": ["F"], "about": "Plane-wave PAW DFT on slabs in VASP 6.6.1, with no zero-point terms. A learned potential proposed the structures, r²SCAN+rVV10 converged them, and any other method is a single point on those. Where 17 saddles from the same search were set against experiments, mostly for small molecules on silicon and metals, r²SCAN+rVV10's energy from the gas was off by 0.38 eV on average (70% of their mean size), and too low in 16. Against seven measured activation energies of eliminations from silanes, halodisilanes and germanes in the gas, r²SCAN+rVV10 with zero-point terms was off by 0.18 eV on average (8%), and missed our mark on the changes between like reactions (0.28 eV off, or about 100% of their mean size). On those molecules ωB97M-V (7%) and CCSD(T) (5%) met our marks. The highest step of one atom's removal didn't predict the measured activation energies of eight whole etches of Si and SiO₂, and missed our mark. Three of those, all by halogens or their atoms, had a stage for which no path to a stable product was found, and the other five were off by 0.8 eV on average (about 80%). These checks, and any counts of repeated searches, are from calculations in our DFT code, another code. The quickest 26 of 28 steps that were searched afresh in both codes had the same sort of outcome, though in one a search found only a part of the path. Their r²SCAN+rVV10 barriers and other energies differed by a mean 0.018 eV (under 2%), and by at most 0.05 eV but for two reaction energies (0.13 and 0.28 eV), whose searches probably found different products. The other 2 weren't compared. RPBE has no dispersion term, so can put a state that dispersion binds, as it does a large adsorbed molecule, far too high. The methods' agreement is therefore also counted without it. A value “on a cluster” is a hybrid's on the slab, corrected to the named method on a cluster that is cut from it, and so isn't independent of that hybrid's."}, {"for": ["Cl"], "about": "Plane-wave PAW DFT on slabs in VASP 6.6.1, with no zero-point terms. A learned potential proposed the structures, r²SCAN+rVV10 converged them, and any other method is a single point on those. Where 17 saddles from the same search were set against experiments, mostly for small molecules on silicon and metals, r²SCAN+rVV10's energy from the gas was off by 0.38 eV on average (70% of their mean size), and too low in 16. Against seven measured activation energies of eliminations from silanes, halodisilanes and germanes in the gas, r²SCAN+rVV10 with zero-point terms was off by 0.18 eV on average (8%), and missed our mark on the changes between like reactions (0.28 eV off, or about 100% of their mean size). On those molecules ωB97M-V (7%) and CCSD(T) (5%) met our marks. The highest step of one atom's removal didn't predict the measured activation energies of eight whole etches of Si and SiO₂, and missed our mark. Three of those, all by halogens or their atoms, had a stage for which no path to a stable product was found, and the other five were off by 0.8 eV on average (about 80%). These checks, and any counts of repeated searches, are from calculations in our DFT code, another code. The quickest 26 of 28 steps that were searched afresh in both codes had the same sort of outcome, though in one a search found only a part of the path. Their r²SCAN+rVV10 barriers and other energies differed by a mean 0.018 eV (under 2%), and by at most 0.05 eV but for two reaction energies (0.13 and 0.28 eV), whose searches probably found different products. The other 2 weren't compared. RPBE has no dispersion term, so can put a state that dispersion binds, as it does a large adsorbed molecule, far too high. The methods' agreement is therefore also counted without it."}], "members": [{"member": "F", "note": "Its own record lists a doubt.", "r²SCAN+rVV10": -0.05, "HSE06-D3(BJ)": 0.21, "rev-vdW-DF2": 0.03, "RPBE": 0.4, "ωB97M-V on a cluster": 0.06}, {"member": "Cl", "note": "Its own record lists a doubt.", "r²SCAN+rVV10": 0.25, "HSE06-D3(BJ)": 0.35, "rev-vdW-DF2": 0.22, "RPBE": 1.02}], "agreement": {"margin": 0.03, "all methods but RPBE and ωB97M-V on a cluster": {"on_each_member's_sign": {"agree": 1, "disagree": 1}, "on_each_pair's_order": {"agree": 1, "disagree": 0}}, "all methods": {"on_each_member's_sign": {"agree": 1, "disagree": 1}, "on_each_pair's_order": {"agree": 1, "disagree": 0}}, "HSE06-D3(BJ) against r²SCAN+rVV10": {"on_each_member's_sign": {"agree": 1, "disagree": 1}, "on_each_pair's_order": {"agree": 1, "disagree": 0}, "mean_difference": 0.18, "mean_absolute_difference_as_percent_of_the_mean_size": 120.0, "mean_absolute_difference_in_changes_between_members_as_percent_of_their_mean_size": 53.3}, "rev-vdW-DF2 against r²SCAN+rVV10": {"on_each_member's_sign": {"agree": 1, "disagree": 0, "too_close_to_tell": 1}, "on_each_pair's_order": {"agree": 1, "disagree": 0}, "mean_difference": 0.025, "mean_absolute_difference_as_percent_of_the_mean_size": 36.7, "mean_absolute_difference_in_changes_between_members_as_percent_of_their_mean_size": 36.7}, "RPBE against r²SCAN+rVV10": {"on_each_member's_sign": {"agree": 1, "disagree": 1}, "on_each_pair's_order": {"agree": 1, "disagree": 0}, "mean_difference": 0.61, "mean_absolute_difference_as_percent_of_the_mean_size": 406.7, "mean_absolute_difference_in_changes_between_members_as_percent_of_their_mean_size": 106.7}}}]}